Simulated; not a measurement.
{"material": "amorphous SiO₂/largely crystalline HfO₂ with an oxide layer of 75% Sr and 25% Ga", "family": "dipole layers between amorphous silica and largely crystalline hafnia", "design": {"dopant": "Sr", "codopant": "Ga", "share": 25}, "added_cations_1e14_per_cm2": {"Ga": 1.81, "Sr": 5.44}, "method": "Learned potentials made this structure. NEP89 quenched the two films, and PET-MAD relaxed them, and then, with every mass set to 25 u, melted the middle of the stack at 5000 K, held it at 3200 K for 4.5 ps, cooled it to 1400 K in 9 ps and then to 100 K, and relaxed it. r²SCAN at 500 eV (PAW, Γ point, dipole correction) then relaxed it for up to 12 steps, towards 0.12 eV/Å. Atoms tagged 0 stayed where the potentials put them, and those tagged 2 moved as one body. The undoped stacks' and crystalline oxides' values were calculated beforehand in the DFT code, with the same PAW files. A threshold shift is the vacuum step of a blank, which is the same stack with a layer of HfO₂, less this stack's.", "check_against_measurements": "This method missed its check: for six elements, differences between mean shifts were 0.32 V off, where 0.25 was allowed and predicting no change gives 0.44. That supports a large change's direction, and not its size. The other quantities are unchecked. No measured shift was compared for Ga. Measured with Sr alone, in other stacks: the most negative of five caps of unknown dose (Kirsch et al., Applied Physics Letters, 2008), whose shifts were 0.25 to 0.6 V in size (Sivasubramani et al., VLSI Symposium 2007).", "limits": "There is no silicon channel, gate metal or fixed charge, and the layer was put at the interface by hand. The potentials have no explicit long-range electrostatics. PET-MAD's energies favour large dipoles more than r²SCAN's do, so it probably exaggerates differences between layers. The slab's free faces can set its gap. The melt's height is fixed by an assumed volume for each oxide, which the added thickness mostly repeats.", "note": "This is one small glass. Its step scatters from glass to glass by 0.6 to 1.2 V, depending on the layer, so only the mean of many is a prediction. A state's shares are as the DFT code divides it among the atoms, and another division would give other shares.", "zero_of_the_shifts": "The blank only adds HfO₂ to HfO₂, which should shift nothing, yet its vacuum step lies 0.26 ± 0.05 V from that of the stack with no layer, for an unknown cause. So the zero of these shifts is unsure by about that much, and those from the blank were mostly more negative than the measured ones.", "threshold_shift_of_all_cells_V": {"mean": -0.777, "standard_error": 0.074, "cells": 128, "mean_from_the_stack_with_no_layer": -0.512}, "r2SCAN": {"vacuum_step_hafnia_less_silica_eV": -0.636, "slab_gap_eV": 3.99, "highest_filled_state_shares": {"Si": 0.0, "O": 0.95, "Hf": 0.04, "Sr": 0.01, "Ga": 0.0}, "lowest_empty_state_shares": {"Si": 0.12, "O": 0.66, "Hf": 0.07, "Sr": 0.07, "Ga": 0.08}, "threshold_shift_V": -0.782, "largest_force_left_eV_per_angstrom": 0.222, "dopants": {"Ga": {"effective_coordination_number": 3.89, "oxygen_bond_angstrom": 1.847, "share_of_its_oxygens_on_Si": 0.75, "share_of_its_oxygens_on_Hf": 0.25}, "Sr": {"effective_coordination_number": 5.18, "oxygen_bond_angstrom": 2.533, "share_of_its_oxygens_on_Si": 0.56, "share_of_its_oxygens_on_Hf": 0.59}}, "Si_O_Si_bridges": 40, "oxygens_on_one_Si": 16, "O_O_bonds": 0}, "structure_from_the_learned_potentials": {"cell_angstrom": [10.5, 10.5, 29.0], "elements": "Si O O Si Si Si Si O O Si Si O Si O O O O O O Si O O Si O O O O Si O Si O Si O O O O O O Si O O O Si O Si O Si Si O Si O Si Si O O Si O O O O O O O Si O Si O O O O O O O O O Hf Hf Hf O O O Hf O Hf O Hf O Hf Hf Hf O O O Hf O O Hf Hf O O Hf Hf O O O Hf O O Hf O O Hf O O O O O Hf Hf O O Hf O O Hf O O Hf Hf O O O O O O O O O O O Hf O O O O O Sr Sr O O Sr O Ga Sr Ga Sr O O O Sr O", "tags": "00011000001101010111011001100101111101110100111110001101111001001010101012121222221222212211211211212121112211121121212211221222211121121121112211111111111111111", "positions_angstrom": [[0.76, 0.581, 5.919], [4.452, 4.374, 8.085], [8.65, 3.185, 6.808], [3.886, 2.174, 10.901], [9.519, 3.85, 10.528], [4.683, 7.5, 6.618], [5.706, 1.906, 6.011], [0.191, 9.733, 6.626], [2.17, 0.05, 5.266], [8.631, 1.666, 6.219], [6.493, 6.771, 10.711], [1.332, 3.98, 12.709], [9.533, 9.768, 7.768], [0.902, 1.361, 15.804], [4.379, 6.017, 6.006], [8.028, 3.185, 10.958], [1.183, 1.844, 6.844], [6.8, 9.875, 13.372], [1.657, 7.97, 12.959], [1.134, 2.49, 12.098], [5.341, 3.475, 5.747], [5.707, 10.217, 9.337], [7.806, 4.373, 12.168], [3.704, 10.429, 7.521], [3.813, 7.754, 7.974], [0.18, 5.937, 14.199], [0.156, 2.728, 10.801], [9.352, 4.511, 7.412], [2.787, 3.875, 6.108], [10.346, 1.833, 14.673], [4.206, 8.718, 5.628], [5.091, 6.809, 16.393], [9.979, 9.917, 9.318], [7.714, 3.876, 13.684], [3.881, 0.466, 14.862], [9.329, 4.98, 11.723], [7.197, 1.58, 5.469], [7.054, 7.971, 11.626], [3.257, 4.333, 9.195], [3.855, 3.776, 10.59], [8.646, 0.603, 7.461], [2.571, 1.86, 11.8], [1.56, 3.396, 7.056], [2.054, 3.38, 8.601], [3.578, 7.236, 9.51], [3.697, 1.495, 9.467], [0.92, 4.481, 14.196], [7.881, 8.948, 12.617], [2.691, 8.254, 10.372], [7.62, 7.162, 7.767], [9.89, 1.242, 5.226], [4.726, 0.668, 8.552], [2.302, 8.942, 11.797], [0.423, 1.532, 13.186], [8.622, 8.436, 7.764], [10.159, 9.317, 10.832], [7.284, 6.736, 9.295], [2.731, 5.842, 9.42], [5.188, 1.578, 11.605], [9.582, 4.357, 9.008], [0.354, 4.46, 6.776], [6.697, 5.413, 11.616], [4.675, 0.869, 5.292], [4.265, 4.461, 6.46], [8.809, 9.931, 11.616], [3.661, 10.243, 5.896], [4.94, 6.936, 10.341], [8.454, 5.859, 7.183], [2.108, 4.322, 15.228], [5.608, 1.663, 7.628], [10.101, 7.731, 11.105], [6.298, 7.531, 6.88], [2.651, 5.2, 19.291], [6.577, 1.652, 23.772], [6.0, 8.181, 16.359], [5.139, 1.651, 22.246], [6.211, 1.634, 18.281], [10.394, 5.146, 22.242], [6.251, 10.4, 21.959], [9.022, 5.145, 23.71], [3.725, 6.906, 21.767], [10.389, 1.65, 22.243], [10.107, 3.292, 17.835], [5.136, 8.652, 22.252], [3.723, 10.404, 21.764], [7.724, 10.399, 23.344], [8.983, 3.39, 21.759], [3.08, 7.144, 19.671], [7.727, 6.898, 23.344], [7.728, 3.395, 23.342], [10.204, 3.471, 14.755], [1.005, 7.072, 18.934], [3.766, 8.656, 23.724], [0.884, 1.785, 17.766], [7.714, 1.871, 19.572], [8.977, 6.9, 21.76], [3.591, 10.256, 19.661], [8.935, 0.107, 19.603], [1.325, 8.651, 23.771], [10.14, 5.102, 20.154], [2.474, 6.9, 23.349], [9.195, 3.404, 19.62], [6.26, 3.399, 21.951], [10.278, 1.667, 20.064], [7.234, 7.206, 19.013], [3.67, 3.551, 19.556], [1.01, 3.398, 21.951], [6.583, 5.146, 23.772], [1.055, 9.044, 18.424], [7.015, 2.297, 16.586], [5.068, 5.088, 20.194], [2.476, 3.398, 23.345], [0.823, 8.599, 16.505], [9.804, 8.743, 19.865], [1.003, 6.9, 21.958], [1.928, 0.42, 18.848], [1.001, 10.401, 21.958], [9.355, 6.752, 19.24], [2.472, 10.402, 23.348], [9.018, 8.65, 23.714], [5.713, 2.074, 14.119], [5.952, 8.69, 18.324], [3.767, 1.651, 23.72], [3.732, 3.397, 21.763], [6.172, 5.384, 18.592], [6.252, 6.901, 21.961], [1.33, 5.148, 23.771], [10.388, 8.651, 22.244], [5.143, 5.148, 22.247], [2.198, 8.808, 20.381], [5.237, 3.471, 18.216], [4.727, 6.804, 18.083], [8.974, 10.401, 21.757], [7.995, 4.698, 18.688], [4.696, 1.619, 20.062], [6.578, 8.65, 23.774], [4.969, 0.045, 18.064], [4.9, 8.624, 20.102], [1.325, 1.654, 23.773], [7.451, 10.042, 18.353], [5.015, 0.372, 13.299], [2.609, 2.767, 18.011], [3.771, 5.149, 23.716], [9.017, 1.645, 23.717], [10.065, 0.074, 17.943], [3.58, 9.622, 12.48], [8.949, 9.04, 16.083], [1.523, 6.107, 16.79], [8.924, 8.177, 13.624], [6.121, 5.532, 16.462], [7.434, 0.91, 10.148], [1.05, 9.94, 11.377], [10.444, 7.234, 12.881], [8.526, 4.779, 16.155], [7.341, 2.228, 14.748], [3.893, 2.729, 15.718], [9.392, 6.714, 17.296], [3.75, 6.8, 15.584], [3.093, 8.645, 18.123], [2.727, 8.964, 15.098], [8.873, 1.182, 14.817]]}, "structure_after_r2SCAN": {"cell_angstrom": [10.5, 10.5, 29.0], "elements": "Si O O Si Si Si Si O O Si Si O Si O O O O O O Si O O Si O O O O Si O Si O Si O O O O O O Si O O O Si O Si O Si Si O Si O Si Si O O Si O O O O O O O Si O Si O O O O O O O O O Hf Hf Hf O O O Hf O Hf O Hf O Hf Hf Hf O O O Hf O O Hf Hf O O Hf Hf O O O Hf O O Hf O O Hf O O O O O Hf Hf O O Hf O O Hf O O Hf Hf O O O O O O O O O O O Hf O O O O O Sr Sr O O Sr O Ga Sr Ga Sr O O O Sr O", "tags": "00011000001101010111011001100101111101110100111110001101111001001010101012121222221222212211211211212121112211121121212211221222211121121121112211111111111111111", "positions_angstrom": [[0.76, 0.581, 5.919], [4.452, 4.374, 8.085], [8.65, 3.185, 6.808], [3.866, 2.262, 10.922], [9.507, 3.954, 10.553], [4.683, 7.5, 6.618], [5.706, 1.906, 6.011], [0.191, 9.733, 6.626], [2.17, 0.05, 5.266], [8.631, 1.666, 6.219], [6.467, 6.904, 10.688], [1.38, 4.195, 12.738], [9.533, 9.768, 7.768], [1.051, 2.067, 15.912], [4.379, 6.017, 6.006], [8.004, 3.319, 10.984], [1.183, 1.844, 6.844], [6.847, 10.068, 13.256], [1.691, 8.156, 12.879], [1.145, 2.684, 12.184], [5.341, 3.475, 5.747], [5.72, 10.238, 9.343], [7.78, 4.558, 12.13], [3.704, 10.429, 7.521], [3.813, 7.754, 7.974], [0.12, 6.229, 14.125], [0.138, 2.863, 10.903], [9.352, 4.511, 7.412], [2.787, 3.875, 6.108], [10.404, 2.226, 14.787], [4.206, 8.718, 5.628], [4.969, 7.695, 16.243], [10.068, 9.987, 9.258], [7.641, 4.134, 13.653], [3.573, 0.902, 14.569], [9.299, 5.147, 11.673], [7.197, 1.58, 5.469], [7.082, 8.113, 11.55], [3.24, 4.375, 9.179], [3.858, 3.847, 10.568], [8.646, 0.603, 7.461], [2.534, 2.005, 11.791], [1.56, 3.396, 7.056], [2.054, 3.38, 8.601], [3.551, 7.29, 9.508], [3.749, 1.506, 9.518], [0.919, 4.812, 14.182], [7.9, 9.115, 12.522], [2.665, 8.356, 10.305], [7.62, 7.162, 7.767], [9.89, 1.242, 5.226], [4.726, 0.668, 8.552], [2.369, 9.108, 11.722], [0.475, 1.761, 13.332], [8.622, 8.436, 7.764], [10.217, 9.466, 10.782], [7.256, 6.765, 9.284], [2.717, 5.885, 9.411], [5.182, 1.784, 11.71], [9.582, 4.357, 9.008], [0.354, 4.46, 6.776], [6.65, 5.566, 11.602], [4.675, 0.869, 5.292], [4.265, 4.461, 6.46], [8.852, 10.082, 11.527], [3.661, 10.243, 5.896], [4.91, 7.046, 10.35], [8.454, 5.859, 7.183], [2.089, 4.764, 15.235], [5.608, 1.663, 7.628], [10.136, 7.882, 11.035], [6.298, 7.531, 6.88], [2.666, 6.184, 19.188], [6.61, 2.682, 23.61], [5.715, 9.164, 16.08], [5.172, 2.681, 22.084], [6.245, 2.64, 18.192], [10.427, 6.176, 22.08], [6.284, 11.43, 21.797], [9.055, 6.175, 23.548], [3.758, 7.936, 21.605], [10.422, 2.68, 22.081], [10.15, 4.39, 17.703], [5.169, 9.682, 22.09], [3.756, 11.434, 21.602], [7.757, 11.429, 23.182], [9.016, 4.421, 21.597], [3.064, 8.157, 19.532], [7.76, 7.928, 23.182], [7.76, 4.426, 23.18], [10.153, 3.843, 14.688], [1.02, 8.062, 18.77], [3.798, 9.686, 23.562], [0.823, 2.77, 17.805], [7.73, 2.894, 19.492], [9.01, 7.931, 21.598], [3.568, 11.276, 19.521], [8.884, 1.081, 19.445], [1.358, 9.681, 23.609], [10.183, 6.117, 20.001], [2.507, 7.931, 23.187], [9.19, 4.432, 19.494], [6.293, 4.429, 21.789], [10.298, 2.694, 19.874], [7.226, 8.305, 18.646], [3.745, 4.562, 19.429], [1.043, 4.428, 21.789], [6.616, 6.177, 23.61], [1.029, 10.012, 18.219], [7.25, 3.305, 16.578], [5.11, 6.128, 20.032], [2.509, 4.428, 23.183], [0.632, 9.509, 16.377], [9.775, 9.722, 19.671], [1.036, 7.93, 21.796], [1.886, 1.373, 18.759], [1.034, 11.432, 21.796], [9.342, 7.715, 19.046], [2.505, 11.432, 23.186], [9.05, 9.68, 23.552], [5.859, 2.034, 14.462], [5.798, 9.743, 18.053], [3.8, 2.681, 23.558], [3.765, 4.427, 21.601], [6.194, 6.431, 18.413], [6.285, 7.931, 21.799], [1.363, 6.178, 23.609], [10.421, 9.681, 22.082], [5.176, 6.178, 22.085], [2.213, 9.806, 20.252], [5.282, 4.482, 18.069], [4.681, 7.786, 17.938], [9.006, 11.431, 21.595], [7.995, 5.774, 18.676], [4.738, 2.628, 19.917], [6.61, 9.68, 23.612], [4.879, 1.164, 17.81], [4.928, 9.677, 19.908], [1.358, 2.684, 23.611], [7.309, 11.094, 18.277], [5.027, 0.583, 13.357], [2.563, 3.754, 18.0], [3.804, 6.179, 23.554], [9.05, 2.675, 23.555], [10.004, 1.079, 17.84], [3.667, 9.777, 12.37], [8.818, 9.605, 15.873], [1.477, 6.421, 16.981], [8.938, 8.386, 13.552], [6.153, 6.558, 16.311], [7.336, 1.05, 10.228], [1.096, 10.11, 11.335], [10.469, 7.473, 12.808], [8.493, 5.506, 15.956], [7.451, 2.655, 14.873], [3.708, 2.938, 15.717], [9.43, 7.455, 17.131], [3.583, 7.436, 15.563], [3.112, 9.695, 17.98], [2.436, 9.433, 14.915], [8.954, 1.534, 14.995]]}, "run_times": ["melt and quench of 2 cells with the learned potential PET-MAD, 64 runs (161 atoms): 2,079 to 7,228 s each on 4 vCPUs (AMD EPYC, Intel Xeon).", "r²SCAN relaxation, 128 runs (161 atoms): 100 to 903 s each on 16 vCPUs (AMD EPYC, Intel Xeon).", "HSE06 single point, 4 runs (161 atoms): 386 to 603 s each on 16 vCPUs (AMD EPYC)."]}